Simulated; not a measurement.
{"formula": "Ti3NbZn2", "space_group": "P4/mmm", "property": "plasma frequency and Fermi velocity", "method": {"name": "r²SCAN", "program": "The DFT code and BoltzTraP2 26.3.1", "known_error": "In our tests on 28 metals, its plasma frequencies missed the measured ones by 13% in the median and were mostly too high, most of all in the magnets Fe and FeSn, at 1.7 and 2.6 times the measured."}, "notes": ["BoltzTraP2 interpolated the bands from 108 irreducible k-points. The sums over the Fermi surface are at 300 K, without spin–orbit coupling. The plasma frequency is Drude's, unscreened. All electrons are taken to have one mean free path λ, which isn't calculated. Correlations that make electrons heavier are left out.", "These are the figures of the magnetic order that is given, and can change much with that order.", "The remaining notes are on the crystal's structure and ground state.", "r²SCAN can give a metal moments that are too large, or that the real one lacks, and can choose the wrong order."], "values": {"plasma_frequency_eV": 2.62, "rms_fermi_velocity_1e5_m_per_s": 2.67, "resistivity_times_mean_free_path_1e-16_ohm_m2": 20.4, "lowest_plasma_frequency_eV": 1.72, "highest_plasma_frequency_eV": 2.96, "resistivity_times_mean_free_path_along_best_axis_1e-16_ohm_m2": 16.1, "resistivity_times_mean_free_path_along_worst_axis_1e-16_ohm_m2": 43.1}, "structure": {"cell": {"a": 3.259, "c": 9.205}, "sites": [["Ti", "1a", 0, 0, 0], ["Ti", "2g", 0, 0, 0.3268], ["Nb", "1d", 0.5, 0.5, 0.5], ["Zn", "2h", 0.5, 0.5, 0.1641]], "relaxed_in": "r²SCAN", "starting_structure": "a calculated one from the Alexandria database"}, "ground_state": {"method": "r²SCAN", "program": "dft", "energy_above_hull_meV_per_atom": 32, "magnetic_order": "antiferromagnetic"}, "notes_on_the_results": {"notes": ["The plasma frequency is 2.96 eV in the ab plane and 1.72 along c, with a root mean square of 2.62. On their own k-mesh, these sums have 0.60 states per eV and atom at the Fermi level.", "The resistivity times λ is 16.1 × 10⁻¹⁶ Ω m² in the ab plane and 43.1 along c, with a harmonic mean of 20.4."]}, "run_times": {"this_property": ["r²SCAN single point with band energies, 3 runs (12 atoms, 512 k-points, spin-polarised): from 17 s (bands at 48 k-points) to 32 s (bands at 320 k-points) on 16 vCPUs (AMD EPYC), summing to 75 s.", "BoltzTraP2, band interpolation and Boltzmann transport, 2 runs (12 atoms, 16 bands): 4 s (48 irreducible k-points) and 6 s (108 irreducible k-points) on 4 vCPUs (AMD EPYC).", "Together these used 21 vCPU-minutes."]}}